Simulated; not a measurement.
{"material": "HfO2 with Al on 9.38% of the cation sites and V on 9.38% of the cation sites, stress-free", "series": ["Fluorite oxides with 3 Al on cation sites and 3 V on cation sites, in a cell of 32 formula units, stress-free: the host changes", "HfO2 with n Al on cation sites and n V on cation sites, in a cell of 32 formula units, stress-free: the number n changes", "HfO2 with 3 X on cation sites and 3 V on cation sites, in a cell of 32 formula units, stress-free: the element X changes"], "method": "Plane-wave PAW DFT in our DFT code, with static nuclei, in a neutral periodic cell of 32 formula units, Hf26Al3V3O64. Structures were searched with the learned potential PET-MAD, which also proposed the steps, and relaxed on r²SCAN+rVV10's forces at the k-point (¼, ¼, ¼). Values in r²SCAN, PBEsol and LDA are each relaxed again in that functional, on its own lattice, and HSE06's are single points on the r²SCAN+rVV10 structures. Energies, gaps and charges are taken on four k-points that include Γ, after a search for lower electronic states, which also tries spin in the main method, and in the others if the gap is narrow. A gap is between the last filled and the first empty level there, a defect's included. The smooth cutoff is centred at 570 eV, or 510 eV in HSE06. The cell's edges are free and its angles held. The polar phase's long axis is a, its polar and spacer layers alternate along b, and its polar axis is c. Space groups are those of the pure oxides. The starting state was tested for a plateau by relaxing its atoms further, towards 0.001 eV/Å, and then its cell if they moved, and any fall of over 0.5 meV per formula unit was kept. The reversed states and any minimum on a route weren't tested so. The cations are in one fixed quasi-random arrangement. Coordinations are Hoppe's effective ones, with their weighted bond lengths. The dopants' and vacancies' sites aren't searched again in the reversed state, so it can differ in energy. Uniform reversal is a climbing elastic band on which the rows of anions along c are held in step, as is the ions' net shift along a and b. The atoms are otherwise free. A barrier is its top over the starting state. That top wasn't tested for a second unstable direction, so a lower way may lie beside it. The polarisation is half the charge that a reversal moves along c, by Berry phases. Those phases, and the images' and the reversed state's energies, are at (¼, ¼, ¼). The steepest slope is the field along c at which the band's own path would run downhill throughout. Nothing is relaxed in a field, so it only estimates the intrinsic coercive field. Real films switch by nuclei and moving walls, at lower fields.", "known_errors": ["The checks against measurements give mean differences, for r²SCAN+rVV10 unless another method is named. Our marks were set beforehand. A value's is in brackets, and changes between compositions or stresses have to be within 50% of their size, with 80% going the right way.", "The polarisation by the tetragonal route, against spontaneous ones inferred from Y-doped HfO2 films: 12% off on 3 values (mark 20%). This met our marks.", "That polarisation, against √3 times the remanent one of (111) HfO2 films with Ce, Y or Zr: 2.1 times as large on 5 values (mark 20%); the changes are 46% off; 2 of 2 go the right way. This missed our marks. A remanent value counts only the part of a film that is polar and switches.", "The steepest slope of a uniform reversal's energy against its polarisation, on the route where it's least, against the coercive fields along c of (111) HfO2 films with Ce, Y or Zr: 7.7 times as large on 5 values (mark 50%). This missed our marks. Films switch by nuclei and moving walls.", "Barriers have no measured values. Other dopants weren't checked, nor the effects of vacancies or strain.", "VASP's r²SCAN+rVV10 differs by 4% on 22 barriers (of 74 meV per formula unit on average).", "In undoped crystals, on 24 barriers (of 106 meV per formula unit on average), the differences from the RPA are 5% for r²SCAN+rVV10, 7% for r²SCAN, 5% for PBEsol, 9% for LDA and 12% for HSE06.", "The free path is searched twice, the second time harder, and the lower sound one is kept. ", "Our DFT code warns that the Berry phases' mesh is coarse, but 2×2×4 k-points changed 15 polarisations by 0.3% at most.", "Another quasi-random arrangement of the dopants changed 48 uniform barriers by 11% on average, and 37 meV per formula unit at most."], "doubts": ["Some of these results are doubtful; see the notes after them."], "starting_state": {"r²SCAN+rVV10": {"a_b_c_A": [5.264, 4.954, 5.01], "volume_per_cation_site_A3": 32.66, "by_element": {"Al": {"coordination": 5.0, "bond_A": 1.914, "bader_charge_e": 2.59}, "Hf": {"coordination": 6.3, "bond_A": 2.11, "bader_charge_e": 2.73}, "V": {"coordination": 4.5, "bond_A": 1.813, "bader_charge_e": 2.36}, "O": {"coordination": 2.9, "bond_A": 2.044, "bader_charge_e": -1.34}}, "mean_anion_shifts_from_fluorite_A": {"tetragonal_along_a": 0.412, "polar_along_c": 0.188, "antipolar_along_c": 0.276}}, "gap_eV": {"r²SCAN+rVV10": 1.98, "HSE06": 3.12}}, "uniform_reversal": {"by the tetragonal structure": {"motion": "The threefold oxygens go back through their fluorite sites, and the same layers end polar.", "no_band_to_a_reversed_state": "In r²SCAN+rVV10 the reversed state relaxed to a structure nearer to the Pbcn phase. It ended 0.32 Å rms from the pure Pbcn phase, with 1 atom over 0.7 Å from its sites, and 40% of the way to the polar phase.", "HSE06_along_the_band": {"about": "The r²SCAN+rVV10 top is image 3, where the start is 0. HSE06 was run on each inner image whose r²SCAN+rVV10 energy over the start is positive and exceeds 80% of HSE06's at that top, and its highest counts as its top. Its own path wasn't relaxed.", "energy_by_image_meV_per_formula_unit": {"1": 1.3, "2": 3.6, "3": 4.5, "4": -2.1}}, "r²SCAN+rVV10": {"tetragonal_minimum": "a distorted one, in which only 27% of the Hf and Zr that could have eight bonds keep them", "anions'_mean_travel_against_the_cations_A": 0.226, "effective_charge_of_an_anion_over_that_travel_e": -1.9, "images": {"charge_switched_uC_per_cm2": [0.0, 8.6, 15.8, 18.2, 28.9, 36.9, 42.1], "energy_meV_per_formula_unit": [0.0, 6.0, 12.7, 14.1, 11.0, -7.1, -18.3], "largest_force_left_eV_per_A": 0.08}}, "top": {"r²SCAN+rVV10": {"a_b_c_A": [5.335, 4.955, 5.013], "volume_per_cation_site_A3": 33.13, "by_element": {"Al": {"coordination": 4.7, "bond_A": 1.888, "bader_charge_e": 2.59}, "Hf": {"coordination": 5.9, "bond_A": 2.089, "bader_charge_e": 2.73}, "V": {"coordination": 4.7, "bond_A": 1.827, "bader_charge_e": 2.37}, "O": {"coordination": 2.7, "bond_A": 2.025, "bader_charge_e": -1.34}}, "mean_anion_shifts_from_fluorite_A": {"tetragonal_along_a": 0.441, "polar_along_c": 0.086, "antipolar_along_c": 0.221}}, "gap_eV": {"r²SCAN+rVV10": 2.39, "HSE06": 3.6}}}, "with the layers changing roles": {"motion": "The spacer layers turn polar as the polar ones turn into spacers. Halfway is the Pbcn structure, or the tetragonal one where the antipolar shift vanishes.", "no_band_to_a_reversed_state": "In r²SCAN+rVV10 the reversed state distorted past our own limits for counting it as that phase, or changed its variant. It ended 0.27 Å rms from the pure polar phase, with 4 atoms over 0.7 Å from its sites, and 28% of the way to the Pbcn phase."}, "across the cation planes": {"motion": "The threefold oxygens go on through a plane of cations, by the Pbcm structure. That moves charge the opposite way to the other two routes.", "no_band_to_a_reversed_state": "In r²SCAN+rVV10 the reversed state relaxed to a structure nearer to the Pbcn phase. It ended 0.33 Å rms from the pure Pbcn phase, with 1 atom over 0.7 Å from its sites, and 40% of the way to the polar phase."}}, "notes_on_the_results": {"doubts": ["In r²SCAN, the polar phase relaxed to a structure nearer to the Pbcn phase. It ended 0.14 Å rms from the pure Pbcn phase, with 0 atoms over 0.7 Å from its sites, and 0% of the way to the monoclinic phase."]}, "run_times": ["tighter r²SCAN+rVV10 relaxations of the phases in our DFT code, 13 runs (96 atoms): 62 to 115 s each on 8 vCPUs (AMD EPYC 9755).", "one route's r²SCAN+rVV10 relaxations and elastic bands in our DFT code, with starts and steps from PET-MAD, 3 runs (96 atoms): 351 to 1,046 s each on 8 vCPUs (AMD EPYC 9755).", "r²SCAN+rVV10 single points in our DFT code, with a search for lower electronic states and Bader charges (96 atoms): 2,170 s on 8 vCPUs (AMD EPYC 9755).", "the phases, bands and saddle relaxed again in r²SCAN, in our DFT code, with steps from PET-MAD (96 atoms): 523 s on 8 vCPUs (AMD EPYC 9755).", "tighter r²SCAN relaxations of the phases in our DFT code (96 atoms): 266 s on 8 vCPUs (AMD EPYC 9755).", "r²SCAN single points in our DFT code, with a search for lower electronic states (96 atoms): 470 s on 8 vCPUs (AMD EPYC 9755).", "the phases, bands and saddle relaxed again in PBEsol, in our DFT code, with steps from PET-MAD (96 atoms): 277 s on 8 vCPUs (AMD EPYC 9755).", "tighter PBEsol relaxations of the phases in our DFT code (96 atoms): 264 s on 8 vCPUs (AMD EPYC 9755).", "PBEsol single points in our DFT code, with a search for lower electronic states (96 atoms): 125 s on 8 vCPUs (AMD EPYC 9755).", "the phases, bands and saddle relaxed again in LDA, in our DFT code, with steps from PET-MAD (96 atoms): 400 s on 8 vCPUs (AMD EPYC 9755).", "tighter LDA relaxations of the phases in our DFT code (96 atoms): 312 s on 8 vCPUs (AMD EPYC 9755).", "LDA single points in our DFT code, with a search for lower electronic states (96 atoms): 125 s on 8 vCPUs (AMD EPYC 9755).", "HSE06 single points in our DFT code, with a search for lower electronic states, 2 runs (96 atoms): 44 to 54 s each on one H100.", "r²SCAN+rVV10 single points in our DFT code, with a search for lower electronic states and Berry phases (96 atoms): 460 s on 8 vCPUs (AMD EPYC 9755)."]}